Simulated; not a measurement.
{"step": "Ir(cod)(Cp)* → Ir(cod)* + (Cp)*", "covered_by": "H*, 10 in the cell, or 5.5 a nm²", "abbreviations": {"cod": "1,5-cyclooctadiene, C8H12", "Cp": "cyclopentadienyl, C5H5"}, "face": "Ir(211)", "about": "Part of a network of reactions for the thermal atomic layer deposition of Ir on itself. The slab was cut from the crystal at rev-vdW-DF2's lattice (a = 3.859 Å), and is 8.5 Å thick, with its lowest 50% of atoms held. It has (111) terraces three atoms wide, between (100) steps. In rev-vdW-DF2's tests of this slab with Cl, CO and an adatom, a finer k-mesh than the energies' moved an energy of adsorption by up to 0.008 eV (0.4%), a wider cell (where the site was the same) by 0.009 eV (0.5%), and more held layers by 0.02 eV (1.2%), where the percentages are of those energies' mean size.", "method": "Plane-wave PAW DFT in our DFT code. rev-vdW-DF2 made the structures and vibrations, from starts that learned potentials proposed, and r²SCAN+rVV10, optB88-vdW and RPBE are single points on those structures. optB88-vdW is close kin to rev-vdW-DF2, so their agreement shows little. RPBE has no dispersion, so it binds large fragments too weakly, to the slab and to each other. A star marks what is adsorbed. Energies are electronic, with no zero-point energy unless they say so. PET-MAD ran with D3 dispersion. The slab is Ir120, with its lowest 60 atoms held, in a cell of 1.82 nm² by 27.5 Å, with a dipole correction. Its k-mesh is 2×2 shifted for structures and 2×2 shifted for energies, which are extrapolated from a Gaussian smearing of 0.2 eV. Each energy had a search for lower electronic states. rev-vdW-DF2's also tested for a magnet, and the other methods have spin only where it found one. In a bond or a structure the slab's atoms are marked (s) and the layer's (l), and z is from the slab's highest atom under the layer alone. Atoms count as bonded within 1.22 times the sum of their covalent radii plus 0.1 Å, and hollows of different stacking aren't told apart. Wavenumbers are with the slab held still, so by the reduced mass the stretch of a bond to one of its atoms is too low, by up to about half where that atom is much the lighter. The layer is held still too, so the stretch of a heavy atom's bond to one of its light atoms can be several times too low. The layer's copies are spectators, and whatever the equation names is added to them. Every structure has that same count, which stay whole on the slab but are arranged anew, and its energy is taken against the layer alone, as its own search arranged it, which needn't be the lowest way. What is added can squeeze the spectators into the rest of a small cell, which can cost more than on a wide face at this coverage. Only a metal atom that is added, bare or in a complex, may bond to spectators, and not if one of its ligands is their like. Any other bond to one counts as another species, and so as another step. Whether such a layer would form, or last at a process's temperature, isn't tested here. Each reactant and product is at its lowest found, in a cell of its own with the whole layer. But Ir(cod)(Cp)* was sought by landing the free molecule, so a lower form may lie behind a barrier. A path may pass through such a form, and the values still count from the given one.", "the_layer_alone_in_rev-vdW-DF2": {"copies_by_their_bonds": {"H to 2 Ir": 10}}, "search": "The learned potential PET-MAD began 32 scans, tried tops in 80 further arrangements of the spectators, and refined the lowest. Another search began from a low pose of Ir(cod)(Cp)* that DFT had relaxed. DFT tried only the lowest few paths, and a lower one may exist. Moves between sites, of the spectators too, are taken to be faster than the step.", "known_errors": ["Against 15 barriers of small molecules on Ru, Rh, Ir and NiAl, derived from measurements (three are those of functionals that match molecular beams, one of them RPBE), the mean absolute error was 0.41 eV (46% of the mean size) in rev-vdW-DF2, 0.50 (55%) in r²SCAN+rVV10, 0.35 (39%) in optB88-vdW and 0.16 (18%) in RPBE. On average rev-vdW-DF2 put the 7 from the gas 0.56 eV (77%) too low, the 5 splittings on the surface 0.29 eV (31%) too low and the 3 recombinations 0.28 eV (22%) too high. In rev-vdW-DF2, 29 differences between them of over 0.2 eV (0.87 on average) were 58% off, and 86% had the right sign. So rev-vdW-DF2 missed our pass mark (0.2 eV and 25%, with differences under 50% off and 85% right in sign). RPBE met it. Trends between faces are barely tested. No measured case had a halogen, a precursor or a large ligand, or was on Mo or a silicide.", "In all 26 whole reactions that were checked against tabulated enthalpies (of metal halides, carbonyls and RuO₄), all four methods put the way from the gaseous precursor to the film too far uphill, by a mean 1.6 to 1.9 eV a molecule (47% to 57% of the mean size). Their spread doesn't show this error, and how it's shared among the steps is unknown.", "That check is of clean faces. Among spectators only two values were checked, water's binding among O on Ru and CO's barrier to burning among O on Rh (with 0.44 of a layer, against the measured 0.5), and the mean absolute error was 0.18 eV (20% of the mean size) in rev-vdW-DF2, 0.33 (37%) in r²SCAN+rVV10, 0.18 (21%) in optB88-vdW and 0.27 (30%) in RPBE. These are too few for a pass.", "A lower arrangement may exist. A fragment that is no step's reactant has seldom had such a start.", "Of 161 random states and tops on covered faces, a search twice as long from another seed found one lower by over 0.1 eV for 29 (18%), by 1.12 eV at most, and only a higher one for 25. It found one for 1 of the 2 that had none.", "In 14 random cases with no spin in the narrower cells, VASP's r²SCAN+rVV10 gave the saddles' heights over their two ends within 0.008 eV of this program's on average (1.0% of their mean size), and 0.04 eV at worst."], "outcome": "The top is a saddle that was converged on DFT's forces, with a negative curvature along its mode. DFT relaxations from its two sides gave the structures before and after it. Those could stop at 0.05 eV/Å, so either may be a shelf and no true minimum.", "top_above_the_reactants_eV": {"clean": {"rev-vdW-DF2": 0.13, "r²SCAN+rVV10": 0.16, "optB88-vdW": 0.12, "RPBE": -0.13}}, "top_above_the_free_molecule_eV": {"covered": {"rev-vdW-DF2": -2.79, "r²SCAN+rVV10": -3.39, "optB88-vdW": -2.68, "RPBE": 0.32, "range": "3.71 eV, 162% of their mean size (0.71 eV without RPBE)", "signs": "differ, but only by RPBE's"}, "clean": {"rev-vdW-DF2": -4.11, "r²SCAN+rVV10": -4.78, "optB88-vdW": -3.93, "RPBE": -0.99}}, "entrance": "PET-MAD pressed the molecule through the layer onto the slab and lifted it off in several ways, and DFT relaxed only the highest point of the lowest one or two, with the height of its centre held and springs that keep its bonds from stretching far, which can raise it. A point whose layer then moved by over 0.8 Å is passed over, so the easiest way in may be lower. It lay 2.1 Å from the slab, and at -1.06 eV against the free molecule in rev-vdW-DF2. So no clear barrier over the gas was seen, but the potential may hide one further in. In rev-vdW-DF2 it takes 1.6 eV/Å to hold it there, so it's on a steep slope, and the top lies elsewhere. The layer moved by up to 0.3 Å in that relaxation, so a point further in may lie higher.", "rates": {"about": "By transition-state theory, at kT/h over the highest in free energy of the top and the two sides, with no tunnelling, diffusion or count of equivalent paths. Where two fragments meet, a constant is per site, and is to be multiplied by both coverages. The adsorbate's atoms vibrate harmonically on a rigid slab, with imaginary modes and those under 50 cm⁻¹ raised to that, which understates the entropy of what is loosely bound. They leave out the layer's own vibrations and the entropy of its arrangements. The products apart have no energy here, so no rise to them is counted.", "°C": [200, 300, 400], "from_the_gas": {"about": "Of an ideal gas that is trapped at every collision, and then either leaves or takes this step, on 15 sites a nm². It assumes a free way to where the path begins, which may be a ready hole in the layer, so the real chance may be orders of magnitude lower.", "collisions_per_site_and_s_at_10_Pa": [4200.0, 3800.0, 3500.0], "log10_chance_per_collision_if_the_way_in_is_free": {"rev-vdW-DF2": [0.0, 0.0, 0.0], "r²SCAN+rVV10": [0.0, 0.0, 0.0], "optB88-vdW": [0.0, 0.0, 0.0], "RPBE": [-10.6, -10.0, -9.5], "range": [10.6, 10.0, 9.5], "range_without_RPBE": [0.0, 0.0, 0.0]}}}, "in_rev-vdW-DF2": {"apart": {"Ir(cod)(Cp)*": "Ir to 2 Ir; C to 1 Ir (×4); Ir to a spectator's H"}, "along_the_path": {"before": {"eV_against_the_top_on_the_structures_mesh": -0.06, "parting_Ir1–C24_Å": 2.21, "bonded": "Ir to 2 Ir; C to 1 Ir (×4); Ir to a spectator's H"}, "top": {"eV_against_the_top_on_the_structures_mesh": 0.0, "parting_Ir1–C24_Å": 2.45, "bonded": "Ir to 3 Ir; C to 1 Ir (×4); Ir to a spectator's H"}, "after": {"eV_against_the_top_on_the_structures_mesh": -0.56, "parting_Ir1–C24_Å": 3.23, "bonded": "Ir to 5 Ir; C to 1 Ir (×5); Ir to a spectator's H"}}, "at_the_top": {"bonds_to_the_slab_Å": {"Ir1–Ir(s)": [2.76, 2.85, 3.02], "C22–Ir(s)": [2.13], "C26–Ir(s)": [2.13], "C28–Ir(s)": [2.22], "C30–Ir(s)": [2.23]}, "own_bonds_Å": {"Ir1–C2": 2.17, "Ir1–C4": 2.22, "C2–C4": 1.42, "C4–C6": 1.51, "C6–C9": 1.53, "Ir1–C12": 2.19, "C9–C12": 1.51, "Ir1–C14": 2.17, "C12–C14": 1.42, "C14–C16": 1.53, "C2–C19": 1.52, "C16–C19": 1.55, "Ir1–C24": 2.45, "C22–C24": 1.48, "C24–C26": 1.48, "C26–C28": 1.5, "C22–C30": 1.5, "C28–C30": 1.43}, "bader_charge_e": 0.2, "bader_charges_e": {"Ir1": 0.33, "C2": -0.07, "C4": -0.09, "C6": 0.04, "C9": 0.04, "C12": -0.08, "C14": -0.08, "C16": 0.04, "C19": 0.04, "C22": -0.09, "C24": -0.07, "C26": -0.1, "C28": -0.09, "C30": -0.09}, "work_function_eV": {"the_layer_alone": 5.71, "with_it": 4.47}, "wavenumbers_cm-1": "71i 56 77 98 102 109 137 146 156 191 231 246 268 304 334 351 374 381 419 453 487 496 579 591 598 669 695 714 748 773 788 803 815 834 836 848 849 869 873 902 904 924 947 959 960 969 983 989 1007 1029 1038 1046 1089 1149 1158 1172 1182 1210 1218 1222 1231 1267 1269 1270 1291 1298 1309 1336 1343 1350 1385 1423 1424 1439 1445 1459 2771 2896 2907 2921 2930 2936 2946 2949 2965 2987 3014 3032 3035 3038 3079 3090 3144", "to_the_nearest_spectators_Å": ["Ir1–H(l) 1.80", "H7–H(l) 2.40", "H10–H(l) 2.47"], "structure_Å": "Ir1 0.00 0.00 1.34; C2 0.55 -1.30 2.99; H3 0.17 -2.31 2.77; C4 1.75 -0.92 2.34; H5 2.20 -1.65 1.66; C6 2.73 0.05 2.98; H7 3.73 -0.16 2.58; H8 2.78 -0.16 4.07; C9 2.39 1.52 2.72; H10 3.09 1.92 1.96; H11 2.55 2.15 3.62; C12 0.99 1.76 2.21; H13 0.88 2.61 1.52; C14 -0.15 1.40 2.98; H15 -1.05 2.00 2.82; C16 0.01 0.78 4.37; H17 0.87 1.25 4.87; H18 -0.87 1.05 4.98; C19 0.18 -0.76 4.36; H20 -0.74 -1.25 4.70; H21 0.96 -1.06 5.08; C22 -2.70 -1.80 1.89; H23 -2.44 -2.67 2.50; C24 -2.20 -0.46 2.30; H25 -1.79 -0.35 3.29; C26 -3.21 0.53 1.87; H27 -3.33 1.45 2.45; C28 -4.44 -0.23 1.50; H29 -5.44 0.18 1.63; C30 -4.14 -1.62 1.52; H31 -4.88 -2.41 1.65; Ir(s) 0.00 1.31 -1.38; Ir(s) -2.24 0.91 0.01; Ir(s) -1.71 -1.86 0.01; Ir(s) -4.16 -0.91 -0.60; H(l) 0.03 -1.60 0.52; H(l) 5.15 0.97 1.01; H(l) 4.57 3.66 1.03"}}, "notes": ["The clean face's top is no saddle.", "Where a top lies below the reactants or the products, the barrier is only the rise to the higher of those.", "In RPBE the reactant lies above the free molecule at this structure, so barriers and rates from that state mean little there."], "doubts": ["Some of these results are doubtful; see the notes after them."], "notes_on_the_results": {"doubts": ["Ir(cod)(Cp)* has a ring that lies on the surface, and holds its Ir by only one carbon, so it's well on the way to splitting.", "Ir(cod)(Cp)* on the clean face has a ring that lies on the slab, and holds its Ir by only one carbon, so it's well on the way to splitting."]}, "run_times": ["a search for a fragment's layers with the learned potential PET-MAD (163 atoms): 3,599 s on 16 vCPUs (AMD EPYC).", "anneals by molecular dynamics, and relaxations with a learned potential, and not DFT (130 atoms): 64 s on one shared H100.", "relaxations with a learned potential, and not DFT (130 atoms): 1 s on one shared H100.", "rev-vdW-DF2 relaxation of a slab in our DFT code, 4 runs (130 atoms): 131 to 173 s each on 16 vCPUs (AMD EPYC).", "rev-vdW-DF2 single point on a slab in our DFT code, with a search for lower electronic states, 4 runs (130 to 161 atoms): 123 to 751 s each on 16 vCPUs (AMD EPYC, Intel Xeon).", "a search for a fragment's poses with the learned potential PET-MAD (151 atoms): 768 s on 16 vCPUs (AMD EPYC).", "a search for a step's saddles with the learned potential PET-MAD, 3 runs (151 to 161 atoms): 3,927 to 7,702 s each on 16 vCPUs (AMD EPYC, Intel Xeon).", "a search for a fragment's poses among spectators with the learned potential PET-MAD (161 atoms): 1,756 s on 16 vCPUs (Intel Xeon).", "rev-vdW-DF2 search for a saddle and its ends in our DFT code, with the learned potential PET-MAD choosing the steps, 2 runs (161 atoms): 4,357 to 14,363 s each on 16 vCPUs (AMD EPYC, Intel Xeon).", "r²SCAN+rVV10 single point on a slab in our DFT code, with a search for lower electronic states, 2 runs (130 to 161 atoms): 235 to 426 s each on 16 vCPUs (AMD EPYC, Intel Xeon).", "optB88-vdW single point on a slab in our DFT code, with a search for lower electronic states, 2 runs (130 to 161 atoms): 80 to 109 s each on 16 vCPUs (AMD EPYC).", "RPBE single point on a slab in our DFT code, with a search for lower electronic states, 2 runs (130 to 161 atoms): 65 to 93 s each on 16 vCPUs (AMD EPYC).", "rev-vdW-DF2 force constants of an adsorbate by finite differences in our DFT code, 6 runs (161 atoms): 1,974 to 5,623 s each on 16 vCPUs (Intel Xeon)."]}